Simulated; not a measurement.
{"formula": "Ca4Nb2O9", "space_group": "P2_1/c", "property": "point defect", "of": {"defect": "La on Ca's site", "site": ["Ca", "4e", 0.2865, 0.5022, 0.7705]}, "method": {"name": "HSE06 supercell at one k-point, with the atoms held where r²SCAN left them after a search in PBEsol, and corrected for its size", "program": "VASP 6.6.1, with our DFT code for the band gap and the permittivities, and pydefect 0.10.1 for the correction", "known_error": "Twenty donors' levels were 0.13 eV from measured ones on average, but the eight deeper than 0.1 eV were 0.3 off and the worst 1.2."}, "notes": ["Charges from +1 to −1 were calculated, in a supercell of 120 atoms whose images lie 11.0 Å apart. There, at one mean-value k-point, away from Γ, VASP relaxed ten defect structures with PBEsol, and then, with r²SCAN, the best at each charge that the defect held. A relaxation stops, often at its first step in the second functional, once it is predicted to gain under 4 meV more in the first or 8 meV in the second, and that gain is counted. One that runs out of steps may have up to 50 meV left. The size correction (after Kumagai and Oba) uses a static permittivity of 21 to 51 by axis. Of three sites it is on the one that is lowest at a charge of +1, by 0.14 and 0.83 eV in PBEsol. Its other charges were started only there, and on another site its levels may differ. Of the five sites that Ca has, only three were calculated.", "Only the nearest neighbours are listed, so longer bonds may be left out.", "In such a compound of Nb, HSE06's gap may be too wide as well as too narrow, and the levels' depths err with it.", "The remaining notes are on the crystal's structure and ground state.", "In a wide-gap oxide of Ti, V, Nb, Ta, Mo or W, the gap in r²SCAN is typically 0 to 15% below the measured edge of absorption, by our tests."], "caution": "Some of these results are doubtful; see the notes after them.", "values": {"host_band_gap_eV": 4.95, "stable_charges": [1, 0], "further_charges_may_be_stable": true, "transition_levels": [{"charges": "+1/0", "above_valence_band_eV": 4.53, "below_conduction_band_eV": 0.42}]}, "structure": {"cell": {"a": 9.82, "b": 5.522, "c": 17.049, "beta": 123.98}, "sites": [["Ca", "2a", 0, 0, 0], ["Ca", "2d", 0.5, 0, 0.5], ["Ca", "4e", 0.0449, 0.0204, 0.3917], ["Ca", "4e", 0.2865, 0.5022, 0.7705], ["Ca", "4e", 0.3776, 0.0165, 0.0738], ["Nb", "4e", 0.1768, 0.5103, 0.3371], ["Nb", "4e", 0.3301, 0.5082, 0.1621], ["O", "4e", 0.0474, 0.7005, 0.7502], ["O", "4e", 0.1244, 0.616, 0.4246], ["O", "4e", 0.1714, 0.1699, 0.5515], ["O", "4e", 0.1995, 0.7019, 0.6291], ["O", "4e", 0.2232, 0.0926, 0.7342], ["O", "4e", 0.2636, 0.2096, 0.4026], ["O", "4e", 0.3798, 0.6778, 0.3989], ["O", "4e", 0.4435, 0.6183, 0.1066], ["O", "4e", 0.479, 0.2133, 0.2175]], "relaxed_in": "r²SCAN", "starting_structure": "a calculated one from the Materials Project"}, "ground_state": {"method": "r²SCAN", "program": "our DFT code", "energy_above_hull_meV_per_atom": 0, "magnetic_order": "none"}, "notes_on_the_results": {"notes": ["VASP then ran HSE06 on three of the defect's structures and on the perfect cell, with the atoms held. Those are the states that were stable in r²SCAN or might become so, and the hybrid hasn't tested any other charge. The valence-band top is the perfect cell's highest level, moved by r²SCAN's step from its k-point to the true top, and the gap of 4.9 eV is HSE06's by our DFT code.", "As the Fermi level rises through the gap, the defect's charge goes from +1 to 0. (+1/0) lies 4.53 eV above the valence-band top and 0.42 eV below the conduction-band bottom. No negative state was found to be stable in the gap (but no starting structure put a second electron into the first one's distortion).", "Counting from the valence-band top, the study from r²SCAN's energies, in the same gap, has (+1/0) at 4.32 eV. That study's energy at a charge of 0 isn't plain r²SCAN's, whose self-interaction tends to spread a carrier. The trapped electron's energy is taken from its orbital, as calculated in the same structure without that carrier.", "At a charge of +1, it has 8 O at 2.37 to 2.71 Å, where Ca had 8 O at 2.33 to 2.78 Å. At a charge of 0, with one unpaired electron and 74% of the atoms' spin on one Nb, it has 8 O at 2.37 to 2.69 Å, where Ca had 8 O at 2.33 to 2.78 Å.", "With self-interaction taken out, the study in r²SCAN traps an electron 0.63 eV from the conduction-band bottom, at a charge of 0. Methods can differ by half an eV or more on such a carrier, even on one structure.", "Where La has a partly filled d or f shell, its levels are less sure, since its structures and spins are r²SCAN's, and a hybrid too can misplace such a shell. At a charge of −1 the extra electrons spread widely from each of the search's usual starting structures that settled in PBEsol, whose conduction band lies too low. So four distorted starting structures were relaxed again at a k-point where that band lies 0.09 eV higher. None gave a settled structure with those electrons localised in the gap. A DX centre isn't ruled out."]}, "run_times": {"this_property": ["Our DFT code, r²SCAN single point (60 atoms, 16 k-points): 16 s on 16 vCPUs (AMD EPYC).", "Our DFT code, HSE06 single point with band energies (60 atoms, 8 k-points, bands at 4 k-points): 5.8 min on 32 vCPUs (AMD EPYC).", "Our DFT code, r²SCAN single point with band energies (60 atoms, 30 k-points, bands at 4 k-points): 19 s on 16 vCPUs (AMD EPYC).", "Our DFT code, r²SCAN DFPT Γ-point phonons, permittivity and Born charges with their ground state (60 atoms, 16 k-points, further k-points of its own for the field's response): 6.7 min on 16 vCPUs (AMD EPYC).", "pydefect, finite-size charge corrections, 19 runs: 2 to 6 s each on 4 vCPUs, summing to 61 s.", "Its runs, timed or not, include those on the perfect crystal, and the semilocal search for the defect's structures."]}}